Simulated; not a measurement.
{"title": "The resistivity that dilute Pb adds to Mo", "method": "Plane-wave PAW DFT in our DFT code, at 570 eV with a Fermi–Dirac smearing of 0.1 eV. In a small cell of 64 sites, r²SCAN relaxed each defect from one or more shaken starts with no symmetry, and the lowest end was searched for lower electronic and magnetic states in each functional but LAK, which is run without spin, and only where r²SCAN finds no moment. A moment that gains under 0.01 eV is dropped. That form, and up to two within 0.2 eV of it, were then relaxed with their symmetry held in a large cell of 216 sites at the crystal's own lattice, which chose between them. The resistivity is that of a lone defect in the infinite metal, to all orders in the large cell's self-consistent potential (on 4×4×4 k-points), and is averaged over its equivalent sites and orientations. One at.% is one defect for each 100 of the crystal's atoms. PBEsol, RPBE and LAK take the same structure, scaled to their own volume of the crystal. It's the cold, dilute limit, with no phonons, clusters or Kondo effect, and with no spin–orbit coupling unless that is named.", "our tests": "In our r²SCAN tests on about ten symmetric defects in six good metals, a denser mesh or a smearing of 0.04 eV changed the resistivity by at most 2%, and a cell of half the size by at most 4% (or 5% for one very weak scatterer). On 28 impurities' places, about twice as many fresh starts of the same kinds found nothing lower by more than about 0.01 eV, but other kinds of start often did. The functionals' spread is no bound on the error. Where H, B, C, N, O, F, P, S, Cl or Ar stands for a host atom, it was also searched from farther off that site. That found a lower form or pair at about one site in five, as their records say. Other guests had that search only in a few roomy hosts. About 600 of the searched sites also had a wider search in VASP, which led to a still lower form or pair at about 4% of them, so some of the rest probably have one too.", "lab check": "This method passed its lab check on elemental metals. The main method differed from the measured residual resistivities of 67 solutes and vacancies, in 12 elemental metals, by 30% on average, where our limit for passing is 35%. The 6 vacancies were off by a factor of 1.6 on average (5 too high), and the 12 solutes in cobalt by a factor of 1.6 on average (11 too low). The worst was a magnetic solute, too low by a factor of 4.9 in r²SCAN, but within a quarter in three other functionals. The main method differed from 6 less certain values, among them Ru's only two, by a factor of 2.3 on average. We found no measurement for Rh, Ir or a compound.", "host": {"formula": "Mo", "structure": "bcc", "space group": "Im-3m (229)", "a, b and c in r²SCAN, Å": [3.151, 3.151, 3.151]}, "defects": [{"defect": "Pb on the Mo site", "the added resistivity in the dilute limit, in µΩ·cm per at.%, as a mean over directions": {"r²SCAN": 7.33, "PBEsol": 6.75, "RPBE": 7.09, "LAK": 8.32}, "the methods' range, as % of their mean": 21, "that resistivity from the small cell, in r²SCAN": {"relaxed": 7.02, "with the host's atoms left on their sites": 6.82, "relaxed, with spin–orbit coupling": 7.36}, "the relaxed defect, in r²SCAN": {"nearest atoms' distances from it, Å (and those of their sites in the perfect crystal)": ["8 Mo at 2.82 (2.73)", "6 Mo at 3.15 (3.15)"], "largest move of a host atom, Å": 0.1, "swelling of the crystal at a fixed number of sites, Å³, from the stress": 6.6, "Bader charge, e": -0.39}, "search": {"starts": 1}, "doubts": ["Some of these results are doubtful; see the notes after them."], "notes_on_the_results": {"doubts": ["Its r²SCAN energy of formation is about 0.3 eV lower than in the small cell, and so may not have converged."]}}], "series": ["The resistivity of Pb in place of an atom in conductors for wiring", "The resistivity of foreign atoms on the Mo site of Mo"], "structures, in r²SCAN": {"crystal": {"primitive vectors, Å": [[-1.5755, 1.5755, 1.5755], [1.5755, -1.5755, 1.5755], [1.5755, 1.5755, -1.5755]], "atoms, Å": ["Mo 0 0 0"], "supercell, in primitive vectors": [[6, 0, 0], [0, 6, 0], [0, 0, 6]]}, "Pb on the Mo site": {"place in the crystal, Å": [0.0, 0.0, 0.0], "nearest atoms, from there": ["Pb 0 0 0", "Mo 1.63 1.63 -1.63", "Mo -1.63 -1.63 1.63", "Mo 1.63 -1.63 1.63", "Mo -1.63 1.63 -1.63", "Mo -1.63 1.63 1.63", "Mo 1.63 1.63 1.63", "Mo 1.63 -1.63 -1.63", "Mo -1.63 -1.63 -1.63", "Mo 3.149 0 0", "Mo -3.149 0 0", "Mo 0 3.149 0", "Mo 0 0 3.149", "Mo 0 -3.149 0", "Mo 0 0 -3.149", "Mo 0 -3.167 3.167", "Mo 0 3.167 -3.167", "Mo -3.167 0 3.167", "Mo 3.167 3.167 0", "Mo 3.167 0 3.167", "Mo -3.167 3.167 0", "Mo 0 3.167 3.167", "Mo 0 -3.167 -3.167", "Mo 3.167 0 -3.167", "Mo 3.167 -3.167 0", "Mo -3.167 0 -3.167", "Mo -3.167 -3.167 0"]}}, "run_times": ["r²SCAN relaxation of the perfect crystal in our DFT code (1 atoms): 5 s on 8 vCPUs (AMD EPYC).", "r²SCAN relaxations from several starts, without symmetry, in our DFT code (64 atoms): 1,038 s on 16 vCPUs (Intel Xeon).", "r²SCAN search for lower electronic states in our DFT code (64 atoms): 657 s on 16 vCPUs (AMD EPYC).", "PBEsol stresses of the perfect crystal, for its volume, in our DFT code (1 atoms): 10 s on 8 vCPUs (AMD EPYC).", "PBEsol search for lower electronic states in our DFT code (64 atoms): 256 s on 16 vCPUs (Intel Xeon 6975P-C).", "RPBE stresses of the perfect crystal, for its volume, in our DFT code (1 atoms): 6 s on 8 vCPUs (AMD EPYC).", "RPBE search for lower electronic states in our DFT code (64 atoms): 523 s on 16 vCPUs (AMD EPYC).", "r²SCAN relaxation in our DFT code (216 atoms): 195 s on 16 vCPUs (Intel Xeon 6975P-C).", "r²SCAN residual resistivity in our DFT code, 3 runs (64 to 216 atoms): 75 to 737 s each on 16 vCPUs (Intel Xeon 6975P-C).", "PBEsol residual resistivity in our DFT code (216 atoms): 266 s on 16 vCPUs (AMD EPYC 9R45).", "RPBE residual resistivity in our DFT code (216 atoms): 294 s on 16 vCPUs (AMD EPYC).", "LAK stresses of the perfect crystal, for its volume, in our DFT code (1 atoms): 7 s on 8 vCPUs (AMD EPYC).", "LAK residual resistivity in our DFT code, in which at least one calculation stopped for want of memory: 443 s on 16 vCPUs (AMD EPYC).", "LAK residual resistivity in our DFT code (216 atoms): 41 s on one H100.", "r²SCAN+SOC residual resistivity in our DFT code (64 atoms): 275 s on 16 vCPUs (AMD EPYC).", "r²SCAN single point on the perfect supercell in our DFT code, 2 runs (64 to 216 atoms): 11 to 58 s each on 16 vCPUs (AMD EPYC).", "PBEsol single point on the perfect supercell in our DFT code (216 atoms): 51 s on 16 vCPUs (AMD EPYC).", "RPBE single point on the perfect supercell in our DFT code (216 atoms): 58 s on 16 vCPUs (AMD EPYC).", "r²SCAN stresses of the perfect crystal, for its volume, in our DFT code (1 atoms): 6 s on 8 vCPUs (AMD EPYC)."]}